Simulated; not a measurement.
{"formula": "C12H9ClN2S", "space_group": "P-1", "property": "spin–orbit splittings at the band edges", "method": {"name": "r²SCAN with spin–orbit coupling", "program": "dft", "known_error": "In our tests on 11 semiconductors with no atom heavier than tellurium, r²SCAN's split-off energies were typically 5% under the measured ones (in Carrier and Wei, arXiv:cond-mat/0403409), while its gaps are usually too narrow, and its spin splittings have had only one test against measurement (Sakano et al., arXiv:1205.3005)."}, "notes": ["The bands, and so the gap, were made self-consistent with spin–orbit coupling, with no atom moved.", "The crystal has an inversion, which with time reversal keeps every level twofold, so no band's spins are split.", "Coordinates of k are in the reciprocal axes of the conventional cell.", "The remaining notes are on the crystal's structure and ground state.", "In a crystal of molecules, the gap in r²SCAN+rVV10 was typically 35 to 45% narrower than by G₀W₀ in our tests."], "values": {"r²SCAN_gap_without_the_coupling_eV": 3.07, "r²SCAN_gap_with_the_coupling_eV": 3.07, "valence_top_at": "zone-boundary point k = (0.5, 0, −0.5)", "conduction_bottom_at": "near k = (0.33, −0.5, 0.29)", "valence_spin_splitting_meV": 0, "valence_spin_splitting_coefficient_α_eV_Å": 0, "conduction_spin_splitting_meV": 0, "conduction_spin_splitting_coefficient_α_eV_Å": 0}, "structure": {"cell": {"a": 6.933, "b": 7.555, "c": 10.327, "alpha": 92.74, "beta": 89.79, "gamma": 98.96}, "sites": [["C", "2i", 0.0272, 0.4534, 0.2361], ["C", "2i", 0.0888, 0.2956, 0.027], ["C", "2i", 0.1008, 0.7832, 0.0018], ["C", "2i", 0.0929, 0.5551, 0.3468], ["C", "2i", 0.1019, 0.1591, 0.8427], ["C", "2i", 0.1189, 0.0288, 0.312], ["C", "2i", 0.1583, 0.4043, 0.1425], ["C", "2i", 0.2164, 0.9768, 0.2068], ["C", "2i", 0.2926, 0.6074, 0.3653], ["C", "2i", 0.358, 0.4619, 0.1627], ["C", "2i", 0.4247, 0.0232, 0.1729], ["C", "2i", 0.426, 0.5621, 0.2739], ["H", "2i", -0.0095, 0.5954, 0.4174], ["H", "2i", 0.1287, 0.5867, 0.7778], ["H", "2i", 0.1802, 0.1146, 0.3929], ["H", "2i", 0.2366, 0.784, 0.951], ["H", "2i", 0.4367, 0.0996, 0.0849], ["H", "2i", 0.419, 0.3948, 0.7112], ["H", "2i", 0.4613, 0.4284, 0.0903], ["H", "2i", 0.4912, 0.9024, 0.1532], ["H", "2i", 0.5045, 0.1047, 0.2509], ["N", "2i", 0.0903, 0.8702, 0.1207], ["N", "2i", 0.2153, 0.258, 0.9289], ["S", "2i", 0.1309, 0.0505, 0.6942], ["Cl", "2i", 0.3764, 0.7353, 0.5042]], "relaxed_in": "r²SCAN+rVV10", "starting_structure": "a measured one from the Crystallography Open Database"}, "ground_state": {"method": "r²SCAN+rVV10", "program": "dft", "energy_above_hull_meV_per_atom": 275, "magnetic_order": "none"}, "notes_on_the_results": {"notes": ["Without the coupling, neither edge is a threefold level that lies clear of the other bands, so no split-off energy is given."]}, "run_times": {"this_property": ["r²SCAN single point, 2 runs (50 atoms): 7 s (18 k-points) and 23 s (80 k-points) on 16 vCPUs (Intel Xeon).", "r²SCAN single point with band energies, 3 runs (50 atoms, 18 k-points): from 13 s (bands at 15 k-points) to 30 s (bands at 75 k-points) on 16 vCPUs (Intel Xeon), summing to 68 s.", "r²SCAN+SOC single point with band energies (50 atoms, 18 k-points, with a search for the band edges over many further k-points): 21 s on 16 vCPUs (AMD EPYC).", "Together these used 32 vCPU-minutes."]}}